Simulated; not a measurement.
{"formula": "In5Ga2Sn5", "space_group": "C2/m", "property": "optical response and colour of a metal", "method": {"name": "r²SCAN", "program": "dft", "known_error": "In our tests on 21 metals, its reflectance near 633 nm missed the measured one by 4 percentage points in the median, but by 19 to 28 in copper, TiN and AuAl₂, and in an earlier test by 38 in VN."}, "notes": ["The spectrum is that of independent particles, without local fields or spin–orbit coupling. The free electrons' damping isn't calculated, but taken as 0.1 eV. The transitions between bands are smeared by 0.1 eV, and their lifetimes, which would smooth peaks and dips, are left out.", "A reflectance is a flat surface's at normal incidence, and the colour is that of its mirror reflection in daylight. They and ε are means over polarisations. The film is free-standing and has that mean ε, and the sunlight is AM1.5G. The sphere is far smaller than the wavelength, and a value for a range is a mean over photon energy.", "The lowest plasmon is taken as the first energy at which ε₁ rises through zero with an ε₂ under 2, or under 5 if that zero is sharp. The strongest peak of energy loss can lie far higher. Over 8 eV ε₁ often grazes zero, so the plasmon can be many eV wide, and another zero could have counted. Its energy hasn't been tested against measurement.", "The remaining notes are on the crystal's structure and ground state.", "r²SCAN puts grey tin, the reference for Sn, about 0.1 eV per atom too far below white tin, the metal (against the real difference in Mehl et al., arXiv:2010.07168). So a metal's formation energy can be about 0.1 eV too high for each Sn atom, as our fit to measured intermetallics also finds, with a wide scatter. That changes its energy above the hull only where elemental Sn is a competing phase."], "caution": "The crystal's structure or ground state is in some doubt; see the notes after the results.", "values": {"unscreened_plasma_energy_of_free_electrons_eV": 7.45, "least_unscreened_plasma_energy_over_polarisations_eV": 6.65, "polarisation_of_plasmon_and_onset": "in the direction in which the crystal conducts best", "lowest_plasmon_eV": 12.33, "interband_onset_eV": null, "reflectance_percent": {"450 nm": 87, "550 nm": 87, "633 nm": 87, "650 nm": 87}, "permittivity_at_633_nm": {"ε1": -41, "ε2": 22}, "interband_ε2": {"0.5 eV": 228, "0.75 eV": 117, "1 eV": 76, "1.25 eV": 51, "1.5 eV": 36, "2 eV": 20, "3 eV": 6.5, "5 eV": 1.5}, "plasmonic_quality_−ε1/ε2_at_633_nm": 1.9, "colour_CIELAB": {"L*": 95, "a*": 0, "b*": 0, "C*": 0}, "sunlight_absorbed_by_an_opaque_piece_percent": 12, "daylight_through_a_10_nm_film_percent": 12, "width_of_hyperbolic_range_eV": 0.0, "absorption_of_a_small_sphere_in_water_um2_per_um3": {"400 to 700 nm": 4.3, "700 to 1350 nm": 1.1}, "mean_interband_ε2_from_800_to_2500_nm": 89}, "structure": {"cell": {"a": 15.052, "b": 4.086, "c": 10.778, "beta": 111.96}, "sites": [["In", "2a", 0, 0, 0], ["In", "4i", 0.0731, 0, 0.7579], ["In", "4i", 0.1733, 0, 0.5373], ["Ga", "4i", 0.3506, 0, 0.0082], ["Sn", "2d", 0, 0.5, 0.5], ["Sn", "4i", 0.2446, 0, 0.1918], ["Sn", "4i", 0.3918, 0, 0.7158]], "relaxed_in": "r²SCAN", "starting_structure": "a calculated one from the Alexandria database"}, "ground_state": {"method": "r²SCAN", "program": "dft", "energy_above_hull_meV_per_atom": 128, "magnetic_order": "none"}, "notes_on_the_results": {"notes": ["The free electrons' plasma energy is 7.45 eV (8.0 at 8° from a, 7.7 along b and 6.6 nearly perpendicular to the ab plane). The plasmon is given for light polarised in the direction in which the crystal conducts best. With the transitions between bands, the lowest plasmon lies at 12.33 eV, where that polarisation's ε₁ rises through zero and ε₂, with the free electrons' part, is 0.12.", "For light polarised in the direction in which the crystal conducts best, the ε₂ of the transitions between bands is already over 1 at 0.3 eV, the lowest energy that is looked at, so no onset is given. A clear window, in which it stays under 1 just above the plasmon, is looked for only where the plasmon lies under 5 eV.", "At 633 nm, depending on the polarisation, the reflectance runs from 83 to 91%, a contrast of 7 points by the unrounded values.", "The absorption of a small sphere of it in water has no strong, clear peak between 0.5 and 5 eV, but rises to 68 μm² per μm³ by 5 eV. The sphere's plasmon needs ε₁ near −3.5 and a small ε₂.", "The remaining notes are on the crystal's structure and ground state.", "The crystal's relaxation moved far from the starting structure.", "Started from a learned potential's guess instead, DFT relaxes the crystal into another form, with space group C2/m and 26.35 Å³ per atom, which is 25 meV per atom lower, and which the energy above the hull doesn't count."]}, "run_times": {"this_property": ["r²SCAN single point with independent-particle optics (12 atoms, 225 k-points, 170 bands, k·p interpolation between the k-points): 90 s on 16 vCPUs (Intel Xeon)."]}}